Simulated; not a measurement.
{"fragment": "CH", "formula": "CH", "covered_by": "CO*, 4 in the cell, or 3.9 a nm²", "face": "Ru(0001)", "about": "Part of a network of reactions for the thermal atomic layer deposition of Ru on itself. The slab was cut from the crystal at rev-vdW-DF2's lattice (a = 2.711, c = 4.276 Å), and is 6.4 Å thick, with its lowest 50% of atoms held. In rev-vdW-DF2's tests of this slab with Cl, CO and an adatom, a finer k-mesh than the energies' moved an energy of adsorption by up to 0.01 eV (0.5%), a wider cell (where the site was the same) by 0.01 eV (0.6%), and more held layers by 0.07 eV (3.3%), where the percentages are of those energies' mean size.", "method": "Plane-wave PAW DFT in our DFT code. rev-vdW-DF2 made the structures and vibrations, from starts that learned potentials proposed, and r²SCAN+rVV10, optB88-vdW and RPBE are single points on those structures. optB88-vdW is close kin to rev-vdW-DF2, so their agreement shows little. RPBE has no dispersion, so it binds large fragments too weakly, to the slab and to each other. A star marks what is adsorbed. Energies are electronic, with no zero-point energy unless they say so. PET-MAD ran with D3 dispersion. The slab is Ru64, with its lowest 32 atoms held, in a cell of 1.02 nm² by 22.5 Å, with a dipole correction. Its k-mesh is 2×2 shifted for structures and 3×3 shifted for energies, which are extrapolated from a Gaussian smearing of 0.2 eV. Each energy had a search for lower electronic states. rev-vdW-DF2's also tested for a magnet, and the other methods have spin only where it found one. In a bond or a structure the slab's atoms are marked (s) and the layer's (l), and z is from the slab's highest atom under the layer alone. Atoms count as bonded within 1.22 times the sum of their covalent radii plus 0.1 Å, and hollows of different stacking aren't told apart. Wavenumbers are with the slab held still, so by the reduced mass the stretch of a bond to one of its atoms is too low, by up to about half where that atom is much the lighter. The layer is held still too, so the stretch of a heavy atom's bond to one of its light atoms can be several times too low. The layer's copies are spectators, and whatever the equation names is added to them. Every structure has that same count, which stay whole on the slab but are arranged anew, and its energy is taken against the layer alone, as its own search arranged it, which needn't be the lowest way. What is added can squeeze the spectators into the rest of a small cell, which can cost more than on a wide face at this coverage. Only a metal atom that is added, bare or in a complex, may bond to spectators, and not if one of its ligands is their like. Any other bond to one counts as another species, and so as another step. Whether such a layer would form, or last at a process's temperature, isn't tested here.", "the_layer_alone_in_rev-vdW-DF2": {"copies_by_their_bonds": {"C to 1 Ru": 4}}, "known_errors": ["Against 9 binding energies of H, O and small molecules on Ru, Rh and Ir, derived from measurements, the mean absolute error was 0.33 eV (29% of the mean size) in rev-vdW-DF2, 0.49 (43%) in r²SCAN+rVV10, 0.33 (29%) in optB88-vdW and 0.29 (25%) in RPBE. In rev-vdW-DF2, all of them were too strong. RPBE's error is mostly that of NH₃ and two alkanes, which it binds too weakly or not at all. In rev-vdW-DF2, 7 differences between them of over 0.2 eV (0.61 on average) were 25% off, and 100% had the right sign. So rev-vdW-DF2 missed our pass mark (0.2 eV and 25%, with differences under 50% off and 85% right in sign). Trends between faces are barely tested. No measured case had a halogen, a precursor or a large ligand, or was on Mo or a compound.", "That check is of clean faces. Among spectators only two values were checked, water's binding among O on Ru and CO's barrier to burning among O on Rh (with 0.44 of a layer, against the measured 0.5), and the mean absolute error was 0.18 eV (20% of the mean size) in rev-vdW-DF2, 0.33 (37%) in r²SCAN+rVV10, 0.18 (21%) in optB88-vdW and 0.27 (30%) in RPBE. These are too few for a pass.", "A lower arrangement may exist. A fragment that is no step's reactant has seldom had such a start.", "Of 161 random states and tops on covered faces, a search twice as long from another seed found one lower by over 0.1 eV for 29 (18%), by 1.12 eV at most, and only a higher one for 25. It found one for 1 of the 2 that had none.", "In 14 random cases with no spin in the narrower cells, VASP's r²SCAN+rVV10 gave the saddles' heights over their two ends within 0.008 eV of this program's on average (1.0% of their mean size), and 0.04 eV at worst."], "search": "The learned potential PET-MAD relaxed 56 starts, and then 32 changes to the lowest. Another learned potential relaxed the lowest again. DFT relaxed 4 of the proposed structures.", "reaction": "CH4(g) → CH* + 1.5 H2(g)", "its_energy_eV": {"covered": {"rev-vdW-DF2": 0.54, "r²SCAN+rVV10": 0.57, "optB88-vdW": 0.6, "RPBE": 1.06, "range": "0.52 eV, 75% of their mean size (0.06 eV without RPBE)", "signs": "agree"}, "clean": {"rev-vdW-DF2": 0.43, "r²SCAN+rVV10": 0.44, "optB88-vdW": 0.49, "RPBE": 0.87}}, "rise_from_the_clean_face_eV": {"rev-vdW-DF2": 0.11, "r²SCAN+rVV10": 0.12, "optB88-vdW": 0.11, "RPBE": 0.19, "range": "0.08 eV, 60% of their mean size (0.01 eV without RPBE)", "signs": "agree"}, "in_rev-vdW-DF2": {"bonded": "C to 3 Ru", "bonded_on_the_clean_face": "C to 3 Ru", "bonds_to_the_slab_Å": {"C1–Ru(s)": [2.0, 2.0, 2.0]}, "own_bonds_Å": {"C1–H2": 1.11}, "bader_charge_e": -0.49, "bader_charges_e": {"C1": -0.58, "H2": 0.1}, "work_function_eV": {"the_layer_alone": 5.94, "with_it": 5.8}, "wavenumbers_cm-1": "423 424 553 641 644 2941", "to_the_nearest_spectators_Å": ["C1–C(l) 4.24", "C1–C(l) 4.28", "C1–C(l) 4.30"], "structure_Å": "C1 0.00 0.00 1.08; H2 0.00 0.00 2.19; Ru(s) -1.43 -0.83 -0.05; Ru(s) -0.01 1.65 -0.05; Ru(s) 1.44 -0.82 -0.06; C(l) 1.13 4.01 1.88; C(l) 2.74 -3.19 1.89; C(l) -4.15 -0.77 1.89"}, "run_times": ["a search for a fragment's layers with the learned potential PET-MAD (104 atoms): 2,716 s on 16 vCPUs (AMD EPYC).", "anneals by molecular dynamics, and relaxations with a learned potential, and not DFT (72 atoms): 202 s on one shared H100.", "relaxations with a learned potential, and not DFT, 2 runs (72 to 74 atoms): 1 to 3 s each on one shared H100.", "rev-vdW-DF2 relaxation of a slab in our DFT code, 8 runs (72 to 74 atoms): 74 to 406 s each on 16 vCPUs (AMD EPYC, Intel Xeon).", "rev-vdW-DF2 single point on a slab in our DFT code, with a search for lower electronic states, 3 runs (72 to 74 atoms): 20 to 408 s each on 16 vCPUs (AMD EPYC, Intel Xeon).", "a search for a fragment's poses with the learned potential PET-MAD (66 atoms): 58 s on 16 vCPUs (AMD EPYC).", "a search for a fragment's poses among spectators with the learned potential PET-MAD (74 atoms): 117 s on 16 vCPUs (AMD EPYC).", "r²SCAN+rVV10 single point on a slab in our DFT code, with a search for lower electronic states, 2 runs (72 to 74 atoms): 102 to 434 s each on 16 vCPUs (AMD EPYC, Intel Xeon).", "optB88-vdW single point on a slab in our DFT code, with a search for lower electronic states, 2 runs (72 to 74 atoms): 41 to 75 s each on 16 vCPUs (AMD EPYC, Intel Xeon).", "RPBE single point on a slab in our DFT code, with a search for lower electronic states, 2 runs (72 to 74 atoms): 32 to 43 s each on 16 vCPUs (AMD EPYC).", "rev-vdW-DF2 force constants of an adsorbate by finite differences in our DFT code (74 atoms): 450 s on 16 vCPUs (Intel Xeon)."]}